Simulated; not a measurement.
{"formula": "C4H16B5NO11", "space_group": "P1", "property": "relaxed structure and formation energy", "method": {"name": "r²SCAN+rVV10", "program": "dft", "known_error": "On molecular and organic crystals with hydrogen in our tests, none with a Hubbard U, it put 14 formation energies 0.1 eV per atom below their measured enthalpies, and made volumes 5% too small, on average. Its competing phases and elements may have used any of our builds. Put on one zero, their energies agreed within 0.13 meV per atom in nine of ten, but about one magnetic run in fifty ended in another state."}, "notes": ["The hull is built from a list of measured and predicted phases of these elements, in the same method. Most of those were relaxed by a learned potential and then loosely by DFT, which in a few left the potential's cell as it was.", "The formation energy leaves out zero-point energy, which matters with so much hydrogen, and in our tests those of compounds rich in N–H bonds lay 0.06 to 0.19 eV per atom below their measured enthalpies.", "The cohesive energy is relative to free atoms, and not to free molecules.", "An organic compound can lie far above the hull and still keep, since its bonds change only over high barriers.", "The groups are judged by their atoms' distances, and leave out bonds to metals.", "A label such as C1 counts that element's sites, in the structure's order.", "The formation energy is relative to graphite, H₂ molecules, α-rhombohedral B, O₂ molecules and N₂ molecules.", "Our list of phases has no other structure of this formula, so none was compared.", "In a crystal of molecules, the gap in r²SCAN+rVV10 was typically 35 to 45% narrower than by G₀W₀ in our tests."], "structure": {"cell": {"a": 8.746, "b": 9.381, "c": 9.658, "alpha": 73.68, "beta": 74.71, "gamma": 62.94}, "sites": [["C", "1a", 0, 0, 0], ["C", "1a", 0.0453, 0.4421, 0.7784], ["C", "1a", 0.0274, 0.7152, 0.6234], ["C", "1a", 0.1132, 0.7909, 0.22], ["C", "1a", 0.1351, 0.8321, 0.0531], ["C", "1a", 0.3182, 0.8183, 0.9873], ["C", "1a", 0.7565, 0.6632, 0.7219], ["C", "1a", 0.9507, 0.5881, 0.6678], ["H", "1a", -0.0057, 0.6975, 0.0733], ["H", "1a", 0.0098, 0.0247, 0.8812], ["H", "1a", 0.0215, 0.0916, 0.0313], ["H", "1a", 0.1112, 0.4649, 0.4965], ["H", "1a", 0.0852, 0.7373, 0.9003], ["H", "1a", 0.1229, 0.8847, 0.2593], ["H", "1a", 0.184, 0.3841, 0.7364], ["H", "1a", 0.167, 0.6553, 0.5852], ["H", "1a", 0.193, 0.0138, 0.5669], ["H", "1a", 0.2071, 0.5932, 0.0197], ["H", "1a", 0.2162, 0.6726, 0.2552], ["H", "1a", 0.3355, 0.8427, 0.8683], ["H", "1a", 0.3368, 0.9093, 0.0224], ["H", "1a", 0.4161, 0.6972, 0.0237], ["H", "1a", 0.4228, 0.8463, 0.4265], ["H", "1a", 0.4351, 0.3475, 0.4193], ["H", "1a", 0.431, 0.2948, 0.98], ["H", "1a", 0.6151, 0.0969, 0.3338], ["H", "1a", 0.6348, 0.1384, 0.7799], ["H", "1a", 0.6481, 0.5911, 0.3375], ["H", "1a", 0.7045, 0.5711, 0.7483], ["H", "1a", 0.6872, 0.7648, 0.6406], ["H", "1a", 0.7322, 0.7084, 0.8214], ["H", "1a", 0.8663, 0.8855, 0.3065], ["H", "1a", 0.8684, 0.0118, 0.0504], ["H", "1a", 0.8674, 0.4206, 0.1917], ["H", "1a", 0.8877, 0.8764, 0.7516], ["H", "1a", 0.9169, 0.4543, 0.545], ["H", "1a", 0.9412, 0.6252, 0.4423], ["H", "1a", 0.9919, 0.351, 0.8047], ["H", "1a", 0.969, 0.8077, 0.5323], ["H", "1a", 1.0303, 0.4809, 0.8793], ["B", "1a", 0.108, 0.2591, 0.207], ["B", "1a", 0.3023, 0.2982, 0.311], ["B", "1a", 0.4139, 0.0626, 0.1882], ["B", "1a", 0.4443, 0.6625, 0.5915], ["B", "1a", 0.4431, 0.4526, 0.7992], ["B", "1a", 0.6293, 0.9822, 0.9633], ["B", "1a", 0.6324, 0.7757, 0.1746], ["B", "1a", 0.6411, 0.3728, 0.5691], ["B", "1a", 0.7551, 0.1434, 0.4381], ["B", "1a", 0.9505, 0.1722, 0.5489], ["O", "1a", 0.1097, 0.1229, 0.5833], ["O", "1a", 0.1431, 0.3591, 0.2663], ["O", "1a", 0.2327, 0.1108, 0.1844], ["O", "1a", 0.3207, 0.3894, 0.3883], ["O", "1a", 0.3765, 0.8236, 0.5315], ["O", "1a", 0.3877, 0.6159, 0.7374], ["O", "1a", 0.3859, 0.4142, 0.9442], ["O", "1a", 0.433, 0.1556, 0.2786], ["O", "1a", 0.4984, 0.8879, 0.2492], ["O", "1a", 0.5031, 0.0975, 0.0377], ["O", "1a", 0.5487, 0.3365, 0.717], ["O", "1a", 0.5651, 0.5485, 0.511], ["O", "1a", 0.6247, 0.2857, 0.4729], ["O", "1a", 0.6908, 0.0201, 0.819], ["O", "1a", 0.7016, 0.821, 0.0316], ["O", "1a", 0.7034, 0.615, 0.2355], ["O", "1a", 0.7309, 0.0532, 0.364], ["O", "1a", 0.8242, 0.3193, 0.5782], ["O", "1a", 0.9146, 0.081, 0.4819], ["O", "1a", 0.9473, 0.3116, 0.1734], ["O", "1a", 0.9504, 0.7796, 0.2794], ["O", "1a", 1.0053, 0.79, 0.7392], ["N", "1a", 0.1044, 0.7063, 0.0087], ["N", "1a", 0.98, 0.5298, 0.5295]], "relaxed_in": "r²SCAN+rVV10", "before_relaxation": {"source": "a measured one from the Crystallography Open Database", "space_group": "P1", "cell": {"a": 9.087, "b": 9.443, "c": 9.779, "alpha": 73.73, "beta": 74.75, "gamma": 62.06}, "sites": [["C", "1a", 0, 0, 0], ["C", "1a", 0.0047, 0.4381, 0.7793], ["C", "1a", 0.0167, 0.6969, 0.631], ["C", "1a", 0.1121, 0.7883, 0.2177], ["C", "1a", 0.1291, 0.8321, 0.0563], ["C", "1a", 0.306, 0.8146, 0.9877], ["C", "1a", 0.7383, 0.6763, 0.7026], ["C", "1a", 0.9281, 0.5858, 0.6671], ["H", "1a", 0.0029, 0.699, 0.063], ["H", "1a", 0.0139, 0.0169, 0.8947], ["H", "1a", 0.0165, 0.0832, 0.0273], ["H", "1a", 0.0786, 0.4551, 0.5118], ["H", "1a", 0.0848, 0.7397, 0.914], ["H", "1a", 0.1159, 0.8731, 0.2557], ["H", "1a", 0.1253, 0.3793, 0.7456], ["H", "1a", 0.1392, 0.6331, 0.6031], ["H", "1a", 0.1432, 0.0233, 0.5667], ["H", "1a", 0.1875, 0.6075, 0.0206], ["H", "1a", 0.2077, 0.6834, 0.246], ["H", "1a", 0.3152, 0.8362, 0.8825], ["H", "1a", 0.329, 0.8929, 0.0164], ["H", "1a", 0.388, 0.7036, 0.0199], ["H", "1a", 0.3955, 0.8313, 0.4351], ["H", "1a", 0.4103, 0.3466, 0.4047], ["H", "1a", 0.4123, 0.3149, 0.9606], ["H", "1a", 0.6274, 0.0996, 0.3345], ["H", "1a", 0.6366, 0.1171, 0.796], ["H", "1a", 0.6456, 0.5987, 0.3188], ["H", "1a", 0.6879, 0.5986, 0.7296], ["H", "1a", 0.6941, 0.7569, 0.618], ["H", "1a", 0.7102, 0.7319, 0.7831], ["H", "1a", 0.8797, 0.8666, 0.293], ["H", "1a", 0.8862, 0.0085, 0.0416], ["H", "1a", 0.8915, 0.3999, 0.2016], ["H", "1a", 0.8946, 0.8483, 0.7544], ["H", "1a", 0.9048, 0.4673, 0.537], ["H", "1a", 0.9406, 0.6085, 0.4533], ["H", "1a", 0.949, 0.3662, 0.7957], ["H", "1a", 0.974, 0.7838, 0.5478], ["H", "1a", 0.9896, 0.4726, 0.8697], ["B", "1a", 0.1119, 0.2593, 0.206], ["B", "1a", 0.2975, 0.2955, 0.3114], ["B", "1a", 0.4103, 0.0627, 0.1872], ["B", "1a", 0.4259, 0.659, 0.5839], ["B", "1a", 0.4322, 0.4511, 0.791], ["B", "1a", 0.6247, 0.981, 0.969], ["B", "1a", 0.6271, 0.7758, 0.1761], ["B", "1a", 0.6287, 0.3707, 0.5655], ["B", "1a", 0.7382, 0.1369, 0.4416], ["B", "1a", 0.929, 0.1699, 0.5431], ["O", "1a", 0.0841, 0.1216, 0.5739], ["O", "1a", 0.1449, 0.3576, 0.2649], ["O", "1a", 0.2348, 0.1108, 0.1819], ["O", "1a", 0.3096, 0.3841, 0.3928], ["O", "1a", 0.3547, 0.819, 0.5229], ["O", "1a", 0.3714, 0.6149, 0.7273], ["O", "1a", 0.3722, 0.4164, 0.9326], ["O", "1a", 0.4274, 0.1536, 0.2783], ["O", "1a", 0.4925, 0.8868, 0.2475], ["O", "1a", 0.4974, 0.0965, 0.0392], ["O", "1a", 0.5466, 0.3342, 0.7142], ["O", "1a", 0.5497, 0.5449, 0.5064], ["O", "1a", 0.6113, 0.2792, 0.4756], ["O", "1a", 0.6895, 0.0173, 0.8277], ["O", "1a", 0.6981, 0.8209, 0.0372], ["O", "1a", 0.7004, 0.6151, 0.237], ["O", "1a", 0.7189, 0.0457, 0.3673], ["O", "1a", 0.8073, 0.3198, 0.5676], ["O", "1a", 0.8935, 0.0735, 0.485], ["O", "1a", 0.9563, 0.3107, 0.1745], ["O", "1a", 0.9563, 0.7747, 0.279], ["O", "1a", 0.9902, 0.7691, 0.7495], ["N", "1a", 0.0979, 0.7067, 0.0085], ["N", "1a", 0.9669, 0.5228, 0.5283]]}}, "values": {"formation_energy_eV_per_atom": -1.257, "energy_above_hull_meV_per_atom": 43, "cohesive_energy_eV_per_atom": 4.93, "band_gap_eV": 6.02, "gap_is_direct": true, "least_direct_gap_eV": 6.02, "density_g_per_cm3": 1.53, "volume_Å3_per_atom": 9.04, "magnetic_order": "none", "covalent_groups_of_non_metals_per_formula_unit": {"C4H12NO": 1, "H4B5O10": 1}, "dimensions_of_bonding": 0, "is_polar": true, "nearest_neighbours_Å": {"H–O": 0.98, "H–N": 1.02, "C–H": 1.09, "B–O": 1.35, "C–N": 1.5}, "neighbours": {"C1, C2, C6 and C7": "3 H at 1.09 Å and 1 C at 1.52 Å", "C3 and C4": "2 H at 1.09 Å (107 to 109° apart), 1 O at 1.41 to 1.43 Å and 1 C at 1.53 Å (O–C–C 110 to 113°)", "C5 and C8": "1 N at 1.50 to 1.51 Å and 3 C at 1.52 to 1.53 Å", "H1": "1 N at 1.02 Å, facing 1 O at 2.38 Å (N–H···O 131°)", "H2, H3, H6, H7, H8, H11, H12, H13, H14, H21, H22, H23, H25, H30, H31 and H32": "1 C at 1.09 Å", "H4, H10 and H29": "1 N at 1.03 to 1.04 Å, facing 1 O at 1.78 to 1.87 Å (N–H···O 152 to 163°)", "H5 and H28": "1 N at 1.04 Å, facing 1 O at 1.71 to 1.73 Å (N–H···O 166 to 176°)", "H9 and H26": "1 O at 0.98 Å, facing 1 O at 1.82 Å (O–H···O 170 to 174°)", "H15, H16, H17, H18, H19, H20, H24 and H27": "1 O at 0.98 to 0.99 Å, facing 1 O at 1.62 to 1.73 Å (O–H···O 165 to 179°)", "B1, B2, B4, B5, B6, B7, B9 and B10": "3 O at 1.35 to 1.40 Å", "B3 and B8": "4 O at 1.44 to 1.48 Å", "O1, O4, O5, O7, O14, O16, O17 and O20": "1 H at 0.98 to 0.99 Å and 1 B at 1.35 to 1.37 Å", "O2, O3, O6, O8, O9, O10, O11, O12, O13, O15, O18 and O19": "2 B at 1.36 to 1.48 Å (118 to 125° apart)", "O21 and O22": "1 H at 0.98 to 0.99 Å and 1 C at 1.41 to 1.43 Å", "N1 and N2": "3 H at 1.02 to 1.04 Å and 1 C at 1.50 to 1.51 Å"}, "lowest_mixture_of_other_formulas": [{"formula": "H3BO3", "space_group": "P3_2", "share_of_atoms": 0.378, "formation_energy_eV_per_atom": -1.633, "structure_is_from": "the Materials Project"}, {"formula": "NH4B3O5", "space_group": "C2/c", "share_of_atoms": 0.351, "formation_energy_eV_per_atom": -1.793, "structure_is_from": "the Materials Project"}, {"formula": "CH4", "space_group": "I-43m", "share_of_atoms": 0.203, "formation_energy_eV_per_atom": -0.258, "structure_is_from": "the Materials Project"}, {"formula": "C", "share_of_atoms": 0.068}], "energy_above_that_mixture_meV_per_atom": 43}, "measured": ["Measured at 120 K: a = 9.087 Å, b = 9.443 Å, c = 9.779 Å, α = 73.73°, β = 74.75° and γ = 62.06° (Beckett et al., Dalton Transactions, 2010; COD 7025331). The relaxed volume is 4.9% smaller. In the measured cell, the relaxed fractional coordinates put every atom but H within 0.28 Å of its measured place, and every H within 0.44 Å. A measured place of H is often rough, above all where it was found with X-rays, which hardly see H and put it too near the atom that it is bonded to.", "Measured: volume 9.50 Å³/atom (120 K, diffraction)."], "notes_on_the_results": {"notes": ["DFT reaches this structure both by itself and after a learned potential has taken the relaxation's first steps. No distortion of lower symmetry was looked for, except any that an order of spins or orbitals brings, so the crystal may be unstable against one.", "Through its 3 to 4 O, each B shares corners with 2 to 4 B (B–O–B 118 to 125°). That count leaves out C and N.", "The strongest bonds, judged by their lengths, form separate H₄B₅O₁₀ and C₄H₁₂ON groups, and the shortest contact between those is H–O at 1.62 Å. That joins two of one kind of part, and not parts of different kinds. Between atoms other than H it is O–O at 2.61 Å.", "No moments survive from a start with parallel spins.", "The band gap is direct, at Γ. The valence bands are as high at the zone-boundary point k = (0.5, 0, 0), to within 0.01 eV. Here k is in the reciprocal axes of the conventional cell."]}, "run_times": {"relaxation_and_ground_state": ["The learned potential PET-MAD, first guess at the structure, which DFT may not use (74 atoms): 88 s on 4 vCPUs (AMD EPYC).", "r²SCAN+rVV10 single point, 2 runs (74 atoms, 18 k-points, spin-polarised): 45 to 48 s each on 16 vCPUs (Intel Xeon).", "r²SCAN+rVV10 relaxation, 4 runs (74 atoms): from 21 s (12 k-points, 9 steps) to 98 s (18 k-points, 10 steps) on 16 vCPUs, summing to 4.1 min.", "r²SCAN+rVV10 single point with band energies, 2 runs (74 atoms, 18 k-points): 17 s (bands at 15 k-points) and 71 s (bands at 97 k-points) on 16 vCPUs.", "Together these used 2.0 vCPU-hours."]}}